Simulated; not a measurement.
{"formula": "Ti2MoMn", "space_group": "P4/mmm", "property": "magnetic ordering temperature, exchange couplings and magnons", "method": {"name": "r²SCAN linear response, with a classical Monte Carlo", "program": "The DFT code and UppASD 6.0.2"}, "notes": ["The spins are turned slightly, with all the electrons free to relax, and the energy is mapped on E = −Σ J e·e over pairs of unit vectors, so a positive J favours parallel spins.", "The model leaves out anisotropy, which can hold a collinear order against a small gain.", "The Curie–Weiss temperature is much rougher than an ordering temperature, and can have the wrong sign where couplings compete.", "A coupling's neighbours are the number of such pairs that an atom of its first site has, on average.", "The remaining notes are on the crystal's structure and ground state.", "r²SCAN can give a metal moments that are too large, or that the real one lacks, and can choose the wrong order."], "caution": "Some of these results are doubtful; see the notes after them.", "structure": {"cell": {"a": 3.185, "c": 6.178}, "sites": [["Ti", "2g", 0, 0, 0.2414], ["Mo", "1c", 0.5, 0.5, 0], ["Mn", "1d", 0.5, 0.5, 0.5]], "relaxed_in": "r²SCAN", "starting_structure": "a calculated one from the Alexandria database"}, "values": {"neel_temperature_K": null, "mean_field_temperature_K": null, "curie_weiss_temperature_K": 740, "model_keeps_the_order": false, "magnon_bandwidth_meV": null, "mean_spins_with_what_they_induce_μB": {"Mn": 2.85}, "chief_couplings": [{"pair": "Mn–Mn", "distance_Å": 3.19, "neighbours": 4, "spins": "parallel", "J_meV": 32.8}, {"pair": "Mn–Mn", "distance_Å": 4.5, "neighbours": 4, "spins": "parallel", "J_meV": 1.4}, {"pair": "Mn–Mn", "distance_Å": 6.18, "neighbours": 2, "spins": "opposed", "J_meV": -14.7}, {"pair": "Mn–Mn", "distance_Å": 6.37, "neighbours": 4, "spins": "parallel", "J_meV": 7.4}, {"pair": "Mn–Mn", "distance_Å": 7.12, "neighbours": 8, "spins": "parallel", "J_meV": 1.9}, {"pair": "Mn–Mn", "distance_Å": 9.43, "neighbours": 16, "spins": "opposed", "J_meV": 0.6}, {"pair": "Mn–Mn", "distance_Å": 9.56, "neighbours": 4, "spins": "parallel", "J_meV": -1.7}]}, "ground_state": {"method": "r²SCAN", "program": "dft", "energy_above_hull_meV_per_atom": 28, "magnetic_order": "antiferromagnetic"}, "notes_on_the_results": {"notes": ["With all its spins parallel, the crystal lies 33 meV per spin above this order in r²SCAN, which is far more than in the model. So its spins don't follow the model, and none of these values can be relied on.", "In this calculation it is a metal. The moment on Ti (0.50 μB) counts as induced, and not as a spin. Induced moments are by Hirshfeld's partitioning.", "All of one atom's couplings add up to: Mn +191 meV. In such a sum each counts as positive where it favours this order. The model fades them out between 12 and 24 Å, and each sum is of the faded ones, though the chief couplings are given whole. In the model, parallel spins lie 0.29 meV per spin below this order, with the structure held.", "Cooled in UppASD, the model ends in another collinear order, 0.28 meV per spin below this order. That gain is 0.3% of the cooled state's energy. In that state the Mn–Mn pairs at 6.18 Å that are opposed in this order have a mean cosine of +1.00, and the Mn–Mn pairs at 9.43 Å that are opposed in this order have a mean cosine of +1.00.", "In a classical Monte Carlo (UppASD) the cooled state orders at 524 K, against 740 K in mean field. Since that state isn't the collinear order that was calculated, neither of its temperatures is given as a value. Couplings from small turns may not hold so far from the calculated order, so they suggest only that turning some spins would lower it.", "The response is on a k-mesh of 784 points, with a smearing of 0.1 eV.", "A metal's distant couplings converge slowly. In our test on 142 metals of up to 16 atoms, by the force theorem, a k-mesh 1.5 times as fine, with the couplings faded out by 36 Å, changed the mean-field temperature by a median 1%. It changed those stiffnesses and magnon speeds that we would give as values by a median 3%, and one in ten by over 14%, and it reversed the order's stability against small turns in 9 of the metals.", "The remaining notes are on the crystal's structure and ground state.", "Another structure of this formula, one built by analogy with a form of Ti₂MoNi, in space group Fm-3m, lies 23 meV per atom below the crystal."]}, "run_times": {"this_property": ["r²SCAN single point (8 atoms, 144 k-points, spin-polarised, light settings): 11 s on 4 vCPUs (Intel Xeon).", "r²SCAN single point with exchange couplings (8 atoms, 784 k-points, spin-polarised): 20 min on 8 vCPUs (Intel Xeon).", "UppASD, classical Heisenberg Monte Carlo temperature scan with the model's ground state (2 spins and 942 couplings per cell, supercells of some thousands of spins): 13 min on 2 vCPUs (AMD EPYC).", "Together these used 3.1 vCPU-hours."]}}